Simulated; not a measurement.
{"formula": "SrAl2Si2", "space_group": "P-3m1", "property": "Seebeck coefficient against doping and temperature", "of": {"carriers": "electrons"}, "method": {"name": "Boltzmann equation at a constant relaxation time, on r²SCAN's bands with spin–orbit coupling", "program": "The DFT code and BoltzTraP2 26.3.1", "known_error": "In our tests on six undoped semimetals at 300 K, it had the wrong sign in four, and missed the measured coefficients by 9 to 177 μV/K. In later tests with the DFT code on ScAs and WSi₂, whose bands overlap by over 1 eV, it had the right signs, and missed their small coefficients by up to 7 μV/K. Our only test on a doped crystal whose bands overlap by over 0.1 eV in r²SCAN was Cu₃SbSe₄, which is really a semiconductor, and there it missed measured coefficients by up to 340 μV/K."}, "notes": ["BoltzTraP2 interpolated the bands from 660 k-points that symmetry leaves distinct, and misses further points near the edges by about 4 meV.", "Each mass is that of one parabolic band with as many electrons and the same conductivity or Seebeck coefficient. Those are of the electrons alone, and count the undoped crystal's own among them.", "The values without an axis are for grains of all orientations side by side.", "While one sign of carrier conducts, the coefficient depends on how the relaxation time changes with energy, and not on its length. The second set of values has scattering in proportion to the density of states, which in doped crystals missed measurements by more, nearly always falling short, and sometimes had the wrong sign. Among undoped semimetals it had the measured sign in CoSi, NbP, NbAs, TaAs and ScAs, but on r²SCAN's bands not in Fe₂VAl.", "Doping only moves the Fermi level in the static crystal's bands, which is crude at 10²¹ per cm³. Phonon drag and polarons are left out, and whether the crystal can be so doped or so heated isn't calculated."], "caution": "Some of these results are doubtful; see the notes after them.", "values": {"net_doping_per_cm3": [1e+18, 1e+19, 1e+20, 1e+21], "seebeck_coefficient_microvolt_per_K": {"300 K": [-34, -35, -39, -28], "600 K": [-51, -53, -62, -54], "900 K": [-58, -59, -70, -75]}, "seebeck_coefficient_with_scattering_by_density_of_states_microvolt_per_K": {"300 K": [-26, -27, -33, -18], "600 K": [-44, -45, -52, -37], "900 K": [-57, -58, -63, -51]}, "seebeck_coefficient_by_axis_microvolt_per_K": {"a": {"300 K": [-41, -42, -44, -28], "600 K": [-64, -65, -71, -54], "900 K": [-74, -75, -83, -75]}, "c": {"300 K": [12, 11, 0, -34], "600 K": [30, 29, 10, -62], "900 K": [42, 40, 21, -73]}}, "conductivity_over_relaxation_time_1e18_per_ohm_m_s": {"300 K": [27, 27, 31, 99], "600 K": [32, 32, 35, 99], "900 K": [39, 39, 42, 100]}, "conductivity_over_relaxation_time_by_axis_1e18_per_ohm_m_s": {"a": {"300 K": [35, 36, 42, 140], "600 K": [41, 42, 47, 140], "900 K": [50, 51, 55, 140]}, "c": {"300 K": [10, 10, 10, 24], "600 K": [13, 13, 12, 25], "900 K": [16, 16, 16, 26]}}, "undoped_seebeck_coefficient_microvolt_per_K": {"300 K": -34, "600 K": -51, "900 K": -58}, "undoped_seebeck_coefficient_with_scattering_by_density_of_states_microvolt_per_K": {"300 K": -26, "600 K": -44, "900 K": -57}, "undoped_seebeck_coefficient_by_axis_microvolt_per_K": {"a": {"300 K": -41, "600 K": -64, "900 K": -74}, "c": {"300 K": 12, "600 K": 31, "900 K": 42}}, "undoped_conductivity_over_relaxation_time_1e18_per_ohm_m_s": {"300 K": 27, "600 K": 32, "900 K": 39}, "undoped_conductivity_over_relaxation_time_by_axis_1e18_per_ohm_m_s": {"a": {"300 K": 35, "600 K": 41, "900 K": 50}, "c": {"300 K": 10, "600 K": 13, "900 K": 16}}, "undoped_carriers_of_each_sign_per_cm3": {"300 K": 1.5e+20, "600 K": 1.8e+20, "900 K": 2.4e+20}, "fermi_level_above_the_conduction_band_bottom_eV": {"300 K": [0.1, 0.1, 0.13, 0.36], "600 K": [0.1, 0.1, 0.12, 0.35], "900 K": [0.1, 0.1, 0.12, 0.35]}, "conductivity_mass_in_electron_masses": {"300 K": [0.25, 0.25, 0.26, 0.28], "600 K": [0.26, 0.26, 0.26, 0.29], "900 K": [0.27, 0.27, 0.27, 0.29]}, "seebeck_mass_in_electron_masses": {"300 K": [0.96, 0.96, 0.97, 0.95], "600 K": [0.96, 0.96, 0.96, 0.95], "900 K": [0.96, 0.96, 0.96, 0.94]}, "highest_power_factor_over_relaxation_time_1e10_W_per_m_K2_s": {"300 K": 8.8, "600 K": 30, "900 K": 55}, "doping_at_that_power_factor_per_cm3": {"300 K": 7e+20, "600 K": 8e+20, "900 K": 1e+21}, "seebeck_coefficient_at_that_power_factor_microvolt_per_K": {"300 K": -35, "600 K": -60, "900 K": -76}, "overlap_of_these_bands_eV": 0.28}, "structure": {"cell": {"a": 4.191, "c": 7.443}, "sites": [["Sr", "1a", 0, 0, 0], ["Al", "2d", "1/3", "2/3", 0.3755], ["Si", "2d", "1/3", "2/3", 0.7226]], "relaxed_in": "r²SCAN", "starting_structure": "a calculated one from the Materials Project"}, "ground_state": {"method": "r²SCAN", "program": "dft", "energy_above_hull_meV_per_atom": 0, "magnetic_order": "none"}, "notes_on_the_results": {"notes": ["The undoped crystal's own electrons and holes change the coefficient by 10 μV/K or more up to 10²⁰ per cm³ at 300 K, up to 10²⁰ at 600 K and up to 10²⁰ at 900 K, and the second set's often at heavier doping and lower temperature too. Those values hang on the overlap, and on giving electrons and holes the same relaxation time. r²SCAN can close a real gap. HSE06 gives these bands no gap.", "The bands have an overlap of 0.28 eV, against an overlap of 0.26 eV without spin–orbit coupling. A narrow gap or an overlap can change much with the method, and these results with it.", "Within 0.3 eV of their bottom, the conduction bands have minima at M (3 valleys). Valleys with a barrier of under 15 meV between them count as one.", "If the real crystal has a gap, even HSE06 may leave it too narrow or closed, since the structure was relaxed without one, which can move the bonds that set it.", "The undoped values hang on the overlap, and the coefficient above all on the assumption that electrons and holes have the same relaxation time.", "The highest power factor is sought among the dopings of 10¹⁷ to 10²¹ per cm³ that give the coefficient the carriers' own sign, and leave the Fermi level within 0.5 eV of the overlap. At 300, 600 and 900 K its coefficient is under 100 μV/K in size, so the carriers' own conduction of heat would leave a poor thermoelectric.", "The remaining notes are on the crystal's structure and ground state.", "Learned potentials relaxed some other structures of this formula and put them higher, and DFT didn't calculate them, so one may still be lower."]}, "run_times": {"this_property": ["r²SCAN+SOC single point with band energies, 4 runs (5 atoms, 576 k-points): from 7 s (bands at 44 k-points) to 18 s (bands at 254 k-points) on 16 vCPUs (AMD EPYC), summing to 54 s.", "BoltzTraP2, band interpolation and Boltzmann transport (5 atoms, 6 bands, 660 irreducible k-points): 53 s on 4 vCPUs (AMD EPYC).", "BoltzTraP2, band interpolation and search for valleys (5 atoms, 6 bands, 660 irreducible k-points): 48 s on 4 vCPUs (AMD EPYC).", "Together these used 21 vCPU-minutes."]}}